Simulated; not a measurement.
{"formula": "Th2AlH4", "space_group": "I4/mcm", "property": "orbital make-up of the electronic states", "method": {"name": "r²SCAN, with Löwdin's projections of the states", "program": "our DFT code", "known_error": "In our tests on 61 crystals, our DFT code and VASP agreed within 0.05 eV on a centre and 1 point on a share nine times in ten, but another choice of orbitals often changes a share by 10 to 60% of itself, and typically moves a centre by 0.1 eV, or by 0.3 for an early metal's d and 0.7 for a metal's p."}, "notes": ["Our DFT code projects the states on free atoms' orbitals, made orthogonal by Löwdin's method, and our own script averages over energy, so counts and shares are approximate.", "A shell's centre is the mean energy of the middle 80% of its filled states, over all its element's atoms, and its marks are the means around their 10% and 90% points. Its count includes its share of the bonds, so a formally empty shell has one too.", "Energies are from the Fermi level, and states are counted down to −12 eV, or −17 for Th 6d and Al 3p. A shell may have gaps between its marks, so its centre is a mean and needn't be a level. Weight in a distant band can pull a mark far out, and the centre too.", "Densities of states are of both spins, and are converged to about 5%, except beside narrow peaks and in dips. Those at the Fermi level are averaged over about 0.1 eV, so beside a steep edge they take in its tail.", "The rest of the states lies in shells that aren't named, such as most elements' outer s, or in no orbital, as between the atoms. Most metals' empty p shells aren't projected on, so their neighbours' counts and shares take in part of that weight.", "The d shell of Th is wide enough to take in part of the neighbours' states, so its weight in the filled states and at the Fermi level can be too high.", "The f shell of Th is empty in the free atom, so its count is mixed in from other states, and its weight in the filled states and at the Fermi level depends much on the projection.", "These states are calculated without spin–orbit coupling, which would split Th 5f and Th 6d."], "structure": {"cell": {"a": 7.645, "c": 6.501}, "sites": [["Th", "8h", 0.1646, 0.6646, 0], ["Al", "4a", 0, 0, 0.25], ["H", "16l", 0.1292, 0.6292, 0.35]], "relaxed_in": "r²SCAN", "starting_structure": "a calculated one from the Materials Project"}, "values": {"filled_shells": {"Th 6d": {"electrons_per_atom": 2.6, "centre_eV": -3.56, "lower_mark_eV": -6.2, "upper_mark_eV": -0.7}, "Th 5f": {"electrons_per_atom": 0.6, "centre_eV": -2.12, "lower_mark_eV": -5.1, "upper_mark_eV": -0.3}, "Al 3p": {"electrons_per_atom": 2.0, "centre_eV": -1.62, "lower_mark_eV": -4.7, "upper_mark_eV": -0.5}, "H 1s": {"electrons_per_atom": 1.0, "centre_eV": -5.06, "lower_mark_eV": -6.9, "upper_mark_eV": -3.0}}, "states_at_the_fermi_level_per_eV_per_atom": 0.21, "mean_states_per_eV_per_atom_in_ranges_from_the_fermi_level": {"−1.5 to 0 eV": 0.37, "−0.3 to 0 eV": 0.23, "0 to 0.3 eV": 0.2, "0 to 1.5 eV": 0.54}, "shares_at_the_fermi_level_percent": {"Th 6d": 44, "Th 5f": 29, "Al 3p": 17, "H 1s": 3, "the rest": 6}, "states_at_the_fermi_level_per_eV_per_atom_of_its_element": {"Th 6d": 0.33, "Th 5f": 0.22, "Al 3p": 0.25, "H 1s": 0.011}}, "ground_state": {"method": "r²SCAN", "program": "our DFT code", "energy_above_hull_meV_per_atom": 43, "magnetic_order": "none"}, "notes_on_the_results": {"notes": ["Within 1.5 eV of the Fermi level the density of states, per eV and atom and averaged over about 0.1 eV, is highest (0.99) at the upper end of that range. Within 1.5 eV of the Fermi level it is lowest (0.19) at +0.10 eV."]}, "run_times": {"this_property": ["Our DFT code, r²SCAN single point with density of states (14 atoms, 7×7×7 k-mesh, 13×13×13 k-mesh for the density of states): 14 s on 16 vCPUs (AMD EPYC)."]}}